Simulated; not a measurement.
{"series": "Hf on Sn's site in different crystals", "what_changes": "the host, in order of its band gap", "about": "These values are gathered from the members' own records, and the series may have further members that aren't given here. A pair of members is compared in the methods that have both. The methods disagree on it if two put it in opposite orders, each by more than any stated margin, and it's otherwise too close to tell if one is within that margin. Signs are counted likewise. A percentage is null where the mean size is within the margin. Agreement between methods doesn't show that they're right.", "quantities": [{"quantity": "formation energy from the elements at 0 K, with the Fermi level in mid-gap, in eV", "methods_and_checks": ["The guest comes from its element at 0 K, and any atom that it replaces returns to its own, so no compound limits their chemical potentials. The Fermi level is in the middle of HSE06's gap, and each method has its own lowest charge there. The elements have r²SCAN's structures and magnetic orders in each method, but for weak moments and moves worth under 0.05 eV, and any change that r²SCAN found in a larger supercell is added in each. Unless it's noted otherwise, the r²SCAN and rev-vdW-DF2 values are VASP's, shifted by our DFT code's difference from it on single points in r²SCAN. The HSE06 value comes from the same code and supercells as its levels, with no dispersion forces. The rev-vdW-DF2 value comes from single points in VASP on r²SCAN's structures and spins, at each charge within 0.5 eV of the lowest in r²SCAN. HSE06's and rev-vdW-DF2's formation energies haven't been checked against measurements."], "members": [{"member": "SnO (P4/nmm)", "r²SCAN+rVV10": -2.48, "rev-vdW-DF2": -2.08}, {"member": "SnO2 (P4_2/mnm)", "note": "HSE06's value rests on elemental Hf, and a hybrid is poorly suited to a metal with partly filled d bands. The shift of VASP's values is 0.33 eV upwards.", "r²SCAN": -5.47, "HSE06": -5.57, "rev-vdW-DF2": -5.23}, {"member": "Zn2SnO4 (P4_122)", "note": "The shift of VASP's values is 0.32 eV upwards.", "r²SCAN": -5.2, "rev-vdW-DF2": -4.92}], "agreement": {"margin": 0.1, "all methods": {"on_each_member's_sign": {"agree": 3, "disagree": 0}, "on_each_pair's_order": {"agree": 1, "disagree": 0}}, "r²SCAN against rev-vdW-DF2": {"on_each_member's_sign": {"agree": 2, "disagree": 0}, "on_each_pair's_order": {"agree": 1, "disagree": 0}, "mean_difference": -0.26, "mean_absolute_difference_as_percent_of_the_mean_size": 5.1, "mean_absolute_difference_in_changes_between_members_as_percent_of_their_mean_size": 12.9}}}]}